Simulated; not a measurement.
{"formula": "Nb12PtAl3", "space_group": "Pmmm", "property": "optical response and colour of a metal", "method": {"name": "r²SCAN", "program": "dft", "known_error": "In our tests on 21 metals, its reflectance near 633 nm missed the measured one by 4 percentage points in the median, but by 19 to 28 in copper, TiN and AuAl₂, and in an earlier test by 38 in VN."}, "notes": ["The spectrum is that of independent particles, without local fields or spin–orbit coupling. The free electrons' damping isn't calculated, but taken as 0.1 eV. The transitions between bands are smeared by 0.1 eV, and their lifetimes, which would smooth peaks and dips, are left out.", "A reflectance is a flat surface's at normal incidence, and the colour is that of its mirror reflection in daylight. They and ε are means over polarisations. The film is free-standing and has that mean ε, and the sunlight is AM1.5G. The sphere is far smaller than the wavelength, and a value for a range is a mean over photon energy.", "The lowest plasmon is taken as the first energy at which ε₁ rises through zero with an ε₂ under 2, or under 5 if that zero is sharp. The strongest peak of energy loss can lie far higher. Over 8 eV ε₁ often grazes zero, so the plasmon can be many eV wide, and another zero could have counted. Its energy hasn't been tested against measurement."], "structure": {"cell": {"a": 5.163, "b": 5.182, "c": 10.387}, "sites": [["Nb", "2m", 0, 0.2523, 0], ["Nb", "2n", 0, 0.2444, 0.5], ["Nb", "2s", 0.5, 0, 0.1199], ["Nb", "2s", 0.5, 0, 0.3709], ["Nb", "4x", 0.2495, 0.5, 0.249], ["Pt", "1f", 0.5, 0.5, 0], ["Al", "1h", 0.5, 0.5, 0.5], ["Al", "2q", 0, 0, 0.2516]], "relaxed_in": "r²SCAN", "starting_structure": "a calculated one from the Alexandria database"}, "values": {"unscreened_plasma_energy_of_free_electrons_eV": 2.91, "least_unscreened_plasma_energy_over_polarisations_eV": 2.54, "polarisation_of_plasmon_and_onset": "along a", "lowest_plasmon_eV": 19.59, "interband_onset_eV": null, "reflectance_percent": {"450 nm": 58, "550 nm": 63, "633 nm": 65, "650 nm": 65}, "permittivity_at_633_nm": {"ε1": -6.9, "ε2": 32}, "interband_ε2": {"0.5 eV": 133, "0.75 eV": 74, "1 eV": 50, "1.25 eV": 42, "1.5 eV": 37, "2 eV": 30, "3 eV": 20, "5 eV": 11}, "plasmonic_quality_−ε1/ε2_at_633_nm": 0.22, "colour_CIELAB": {"L*": 83, "a*": 1, "b*": 4, "C*": 4}, "sunlight_absorbed_by_an_opaque_piece_percent": 34, "daylight_through_a_10_nm_film_percent": 16, "width_of_hyperbolic_range_eV": 0.0, "absorption_of_a_small_sphere_in_water_um2_per_um3": {"400 to 700 nm": 11, "700 to 1350 nm": 3.6}, "mean_interband_ε2_from_800_to_2500_nm": 61}, "ground_state": {"method": "r²SCAN", "program": "dft", "energy_above_hull_meV_per_atom": 16, "magnetic_order": "none"}, "notes_on_the_results": {"notes": ["The free electrons' plasma energy is 2.91 eV (3.1 along a, 3.1 along b and 2.5 along c). The plasmon is given for light polarised along a, where the crystal conducts best. With the transitions between bands, the lowest plasmon lies at 19.59 eV, where that polarisation's ε₁ rises through zero and ε₂, with the free electrons' part, is 0.63.", "For light polarised along a, the ε₂ of the transitions between bands is already over 1 at 0.3 eV, the lowest energy that is looked at, so no onset is given. A clear window, in which it stays under 1 just above the plasmon, is looked for only where the plasmon lies under 5 eV.", "At 633 nm, depending on the polarisation, it reflects 66% along a, 65% along b and 64% along c, a contrast of 3 points by the unrounded values.", "The absorption of a small sphere of it in water has no strong, clear peak between 0.5 and 5 eV, but rises to 48 μm² per μm³ by 5 eV. The sphere's plasmon needs ε₁ near −3.5 and a small ε₂."]}, "run_times": {"this_property": ["r²SCAN single point with independent-particle optics (16 atoms, 216 k-points, 241 bands, k·p interpolation between the k-points): 2.4 min on 4 vCPUs (AMD EPYC)."]}}